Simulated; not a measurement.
{"formula": "Na3CoCr3Se8", "space_group": "R-3m", "property": "magnetocrystalline anisotropy and orbital moments", "method": {"name": "r²SCAN with spin–orbit coupling, in the projected form, by second variation, summed by tetrahedra, without the spins' canting", "program": "dft", "known_error": "On 20 ferromagnetic metals in our tests, given their measured structures and orders, it had the measured easy direction for 16 and the anisotropy constant within a factor of two for 10, but another order can reverse its sign. r²SCAN has no unique form for spins that can tilt. On 60 random magnets with small cells, in the DFT code but with smearing, older PAW data and coarser k-meshes, the spin–orbit part in its multicollinear form, which we trust less, differed from the projected form's by a median of 21%, and had the other sign for 6."}, "notes": ["The anisotropy is for 0 K, and includes the dipolar energy. We haven't tested the orbital moments against measurements.", "An element's sites are numbered as they come in the structure.", "The remaining notes are on the crystal's structure and ground state.", "Without a U, r²SCAN can turn an insulating sulfide or selenide with moments into a metal, as r²SCAN did GaV₄S₈ in our tests, though most such metals had no gap in HSE06 either.", "r²SCAN can give a metal moments that are too large, or that the real one lacks, and can choose the wrong order."], "caution": "The crystal's structure or ground state is in some doubt; see the notes after the results.", "structure": {"cell": {"a": 7.265, "c": 21.012}, "sites": [["Na", "9d", 0.5, 0, 0.5], ["Co", "3a", 0, 0, 0], ["Cr", "9e", 0.5, 0, 0], ["Se", "6c", 0, 0, 0.2659], ["Se", "18h", 0.1606, 0.8394, 0.0649]], "relaxed_in": "r²SCAN", "starting_structure": "a calculated one from the Alexandria database"}, "values": {"anisotropy_constant_MJ_per_m3": -1.5, "anisotropy_energy_meV_per_magnetic_atom": -1.0, "easy_plane_at_right_angles_to": "c", "direction_is_clear_of_the_k_point_error": true, "field_that_turns_it_out_of_the_plane_T": 12, "spin_magnetisation_T": 0.3, "orbital_moments_μB": {"spins along c": {"Co": -0.01, "Cr": -0.005, "Se1": 0.007, "Se2": 0.007}, "spins along a": {"Co": -0.005, "Cr": -0.001, "Se1": 0.008, "Se2": 0.011}}}, "ground_state": {"method": "r²SCAN", "program": "dft", "energy_above_hull_meV_per_atom": 47, "magnetic_order": "ferromagnetic", "kind_of_order_is_decided_in_this_method": false}, "notes_on_the_results": {"notes": ["Spin–orbit coupling is added to the collinear state by second variation. In r²SCAN the spin moments within atomic spheres are Co 0.14, Cr 2.87, Se1 −0.12, Se2 −0.11 μB.", "The spins lie in the plane at right angles to c. Along c they cost 1.00 meV per magnetic atom more, so K = −1.50 MJ/m³, to within about 0.30 from the k-points and how they are summed.", "In meV per magnetic atom, the energy along a less that along c is made of −0.93 from spin–orbit coupling in second variation with smearing, −0.03 from removing the smearing and −0.03 from the dipolar fields between the atoms (without a sample's shape). Half the change in each element's spin–orbit energy is Na +0.00, Co −0.02, Cr +0.03, Se −0.84. That splits what two elements cause together equally between them, and would add up to the first part if second order were exact.", "Orbital moments are means over a site's atoms, projected on orthogonalised (Löwdin) atomic orbitals, in second variation, and positive where parallel to the atom's spin.", "As a magnet it has no easy axis, and so no magnetic hardness.", "The dipolar part is summed over the spin density of the run without spin–orbit coupling. It leaves out each atom's field on itself, taking an atom to be all the points that lie nearest to it.", "In its projected form, r²SCAN sees the spin density only along the direction that is being tested, so a tilt of the spins away from that direction has no exchange field. Symmetry lets the spins cant when they lie along some of these directions. The projected form leaves out the energy of that canting, which can exceed the whole anisotropy, and reverse its sign.", "The finest k-mesh has 3,375 points. The directions' energies are summed on it by tetrahedra, which have no smearing but converge more slowly with the k-mesh. The density, the spin and orbital moments and the elements' shares have a Gaussian smearing of 0.1 eV. The PAW data and the cutoff, of 561 eV, are the defaults of the DFT code.", "The remaining notes are on the crystal's structure and ground state.", "The magnetic order is undecided, since the lowest states are too close to rank with confidence.", "The ground state's Fermi level lies about 0.4 eV below a gap of about 0.8 eV, with 1 hole between them for every 15 atoms."]}, "run_times": {"this_property": ["r²SCAN single point (15 atoms, 5×5×5 k-mesh, spin-polarised): 22 s on 8 vCPUs (Intel Xeon).", "NumPy and SciPy, dipolar sum over the spin density: 8 s on 8 vCPUs (Intel Xeon).", "r²SCAN single point with force-theorem magnetic anisotropy, continued from the converged state, 2 runs (15 atoms, 5×5×5 k-mesh, spin-polarised): 3.2 min (10×10×10 k-mesh for the non-self-consistent bands) and 5.9 min (15×15×15 k-mesh for the non-self-consistent bands) on 8 vCPUs (Intel Xeon).", "Together these used 77 vCPU-minutes."]}}